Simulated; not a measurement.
{"formula": "Pd5AuIn4", "space_group": "P4/mmm", "property": "relaxed structure and formation energy", "method": {"name": "r²SCAN", "program": "dft", "known_error": "On alloys and other crystals with few anions or none in our tests, it missed measured formation enthalpies by 0.05 eV per atom and volumes by 1.5% on average. Its competing phases and elements may have used any of our builds. Put on one zero, their energies agreed within 0.13 meV per atom in nine of ten, but about one magnetic run in fifty ended in another state."}, "notes": ["A learned potential took the relaxation's first steps, and DFT finished it. No distortion of lower symmetry was looked for, except any that an order of spins or orbitals brings, so the crystal may be unstable against one.", "The values with spin–orbit coupling rest on a further run, with no atom moved. All the others leave it out.", "The hull is built from a list of measured and predicted phases of these elements, in the same method. Most of those were relaxed by a learned potential and then loosely by DFT, which in a few left the potential's cell as it was.", "In our tests the cohesive energies of 22 transition metals missed by 0.4 eV per atom on average, and a compound carries its elements' errors in proportion.", "The states at the Fermi level are averaged over about 0.1 eV.", "A label such as Pd1 counts that element's sites, in the structure's order.", "The formation energy is relative to fcc Pd (ferromagnetic in r²SCAN, unlike the real metal; the moments lower that metal by about 10 meV per Pd atom), fcc Au and tetragonal In.", "Our list of phases has no other structure of this formula, so none was compared."], "structure": {"cell": {"a": 3.293, "c": 15.824}, "sites": [["Pd", "1a", 0, 0, 0], ["Pd", "2g", 0, 0, 0.204], ["Pd", "2g", 0, 0, 0.3994], ["Au", "1d", 0.5, 0.5, 0.5], ["In", "2h", 0.5, 0.5, 0.1019], ["In", "2h", 0.5, 0.5, 0.3069]], "relaxed_in": "r²SCAN", "before_relaxation": {"source": "a calculated one from the Alexandria database", "space_group": "P4/mmm", "cell": {"a": 3.347, "c": 15.77}, "sites": [["Pd", "1a", 0, 0, 0], ["Pd", "2g", 0, 0, 0.2039], ["Pd", "2g", 0, 0, 0.3992], ["Au", "1d", 0.5, 0.5, 0.5], ["In", "2h", 0.5, 0.5, 0.1016], ["In", "2h", 0.5, 0.5, 0.3069]]}}, "values": {"formation_energy_eV_per_atom": -0.508, "energy_above_hull_meV_per_atom": 27, "cohesive_energy_eV_per_atom": 3.86, "band_gap_eV": 0.0, "states_at_fermi_level_per_eV_per_atom": 0.32, "unenhanced_sommerfeld_coefficient_mJ_per_K2_per_mol_of_atoms": 0.76, "density_g_per_cm3": 11.5, "volume_Å3_per_atom": 17.16, "magnetic_order": "none", "formation_energy_with_spin_orbit_eV_per_atom": -0.505, "band_gap_with_spin_orbit_eV": 0.0, "states_at_fermi_level_with_spin_orbit_per_eV_per_atom": 0.32, "dimensions_of_bonding": 3, "is_polar": false, "nearest_neighbours_Å": {"Pd–In": 2.75, "Pd–Au": 2.82}, "neighbours": {"Pd1": "8 In at 2.83 Å and 6 Pd (2 at 3.23 and 4 at 3.29 Å)", "Pd2": "8 In (4 at 2.83 and 4 at 2.84 Å) and 6 Pd (1 at 3.09, 1 at 3.23 and 4 at 3.29 Å)", "Pd3": "4 In at 2.75 Å, 4 Au at 2.82 Å and 2 Pd at 3.09 and 3.18 Å", "Au": "8 Pd at 2.82 Å, 2 In at 3.06 Å and 4 Au at 3.29 Å", "In1": "8 Pd at 2.83 Å and 6 In (1 at 3.22, 1 at 3.24 and 4 at 3.29 Å)", "In2": "8 Pd (4 at 2.75 and 4 at 2.84 Å), 1 Au at 3.06 Å and 5 In (1 at 3.24 and 4 at 3.29 Å)"}, "lowest_mixture_of_other_formulas": [{"formula": "Pd2AuIn", "space_group": "P4/mmm", "share_of_atoms": 0.4, "formation_energy_eV_per_atom": -0.478, "structure_is_from": "OQMD"}, {"formula": "Pd13In9", "space_group": "P-3m1", "share_of_atoms": 0.314, "formation_energy_eV_per_atom": -0.588, "structure_is_by_analogy": true}, {"formula": "Pd2In3", "space_group": "P-3m1", "share_of_atoms": 0.286, "formation_energy_eV_per_atom": -0.556, "structure_is_from": "the Materials Project"}], "energy_above_that_mixture_meV_per_atom": 27}, "notes_on_the_results": {"notes": ["The relaxed crystal is itself among the listed phases, one from Alexandria.", "No lower state came from starting with parallel spins."]}, "run_times": {"relaxation_and_ground_state": ["The learned potential PET-MAD, first guess at the structure, which DFT may not use (10 atoms): 14 s on 4 vCPUs (AMD EPYC).", "r²SCAN single point, 5 runs (10 atoms): from 16 s (50 k-points, spin-polarised) to 39 s (484 k-points) on 4 vCPUs (Intel Xeon), summing to 2.2 min.", "r²SCAN relaxation, 2 runs (10 atoms): 14 s (256 k-points, 6 steps) and 16 s (484 k-points, 5 steps) on 16 vCPUs (Intel Xeon).", "r²SCAN single point with band energies (10 atoms, 288 k-points, bands at 141 k-points): 15 s on 16 vCPUs (Intel Xeon).", "r²SCAN single point with density of states (10 atoms, 100 k-points, 800-point k-mesh for the density of states): 33 s on 4 vCPUs (Intel Xeon).", "r²SCAN+SOC single point with density of states (10 atoms, 100 k-points, 800-point k-mesh for the density of states): 29 s on 16 vCPUs (Intel Xeon).", "Together these used 32 vCPU-minutes."]}}